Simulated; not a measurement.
{"formula": "In8As7P", "space_group": "F-43m", "property": "shifts of the vibrations at Γ with pressure", "method": {"name": "harmonic modes at Γ, from force constants by displacements in r²SCAN+rVV10, in cells with 1% less and more volume, with the shape and atoms relaxed", "program": "The DFT code, with our own scripts for the modes and their slopes", "known_error": "In our tests on 14 insulators without moments, half of 62 measured slopes, all under 10 cm⁻¹ per GPa, were met within 0.4, and nine in ten within 1.1."}, "notes": ["A Grüneisen parameter is −d ln ν/d ln V, and a slope is that times the frequency over the bulk modulus, both at zero pressure and 0 K.", "Under 50 cm⁻¹ neither a Grüneisen parameter nor a slope counts as a value, since a small error in the forces can change them much.", "In our tests, two codes' Grüneisen parameters differed by up to 0.15 for lines above 170 cm⁻¹, and mostly by up to 0.4 for those from 90 to 150, and none under 90 was compared. For a line near 90 cm⁻¹ that pressure softens fast, they were −5.9 and −4.4.", "Polar modes are taken at their transverse frequencies."], "caution": "The crystal's structure or ground state is in some doubt; see the notes after the results.", "values": {"highest_mode_slope_cm-1_per_GPa": 7.1, "highest_mode_gruneisen_parameter": 1.46, "least_gruneisen_parameter_of_modes_from_50_cm-1": -2.2, "modes": [{"frequency_cm-1": 43, "symmetry": "T1", "allowed_in": "neither Raman nor infrared", "gruneisen_parameter": null, "slope_cm-1_per_GPa": null, "kinetic_energy_and_motion": "In 64%, As 36%"}, {"frequency_cm-1": 43, "symmetry": "E", "allowed_in": "Raman", "gruneisen_parameter": null, "slope_cm-1_per_GPa": null, "kinetic_energy_and_motion": "In 64%, As 36%"}, {"frequency_cm-1": 43, "symmetry": "T2", "allowed_in": "Raman and infrared", "gruneisen_parameter": null, "slope_cm-1_per_GPa": null, "kinetic_energy_and_motion": "In 68%, As 29%"}, {"frequency_cm-1": 52, "symmetry": "T1", "allowed_in": "neither Raman nor infrared", "gruneisen_parameter": -2.2, "slope_cm-1_per_GPa": -1.9, "kinetic_energy_and_motion": "In 70%, As 30%"}, {"frequency_cm-1": 55, "symmetry": "T2", "allowed_in": "Raman and infrared", "gruneisen_parameter": -2.0, "slope_cm-1_per_GPa": -1.8, "kinetic_energy_and_motion": "In 76%, As 19%"}, {"frequency_cm-1": 153, "symmetry": "A1", "allowed_in": "Raman", "gruneisen_parameter": 0.7, "slope_cm-1_per_GPa": 1.7, "kinetic_energy_and_motion": "In 86%"}, {"frequency_cm-1": 155, "symmetry": "T2", "allowed_in": "Raman and infrared", "gruneisen_parameter": 0.7, "slope_cm-1_per_GPa": 1.8, "kinetic_energy_and_motion": "In 89%"}, {"frequency_cm-1": 170, "symmetry": "A1", "allowed_in": "Raman", "gruneisen_parameter": 1.1, "slope_cm-1_per_GPa": 3.1, "kinetic_energy_and_motion": "In 100%"}, {"frequency_cm-1": 172, "symmetry": "E", "allowed_in": "Raman", "gruneisen_parameter": 1.07, "slope_cm-1_per_GPa": 3.0, "kinetic_energy_and_motion": "In 100%"}, {"frequency_cm-1": 203, "symmetry": "T2", "allowed_in": "Raman and infrared", "gruneisen_parameter": 1.31, "slope_cm-1_per_GPa": 4.3, "kinetic_energy_and_motion": "As 96%; stretches In–As"}, {"frequency_cm-1": 209, "symmetry": "A1", "allowed_in": "Raman", "gruneisen_parameter": 1.53, "slope_cm-1_per_GPa": 5.2, "kinetic_energy_and_motion": "As 86%; stretches In–As"}, {"frequency_cm-1": 211, "symmetry": "T2", "allowed_in": "Raman and infrared", "gruneisen_parameter": 1.5, "slope_cm-1_per_GPa": 5.2, "kinetic_energy_and_motion": "As 79%, In 21%; stretches In–As"}, {"frequency_cm-1": 214, "symmetry": "T1", "allowed_in": "neither Raman nor infrared", "gruneisen_parameter": 1.58, "slope_cm-1_per_GPa": 5.5, "kinetic_energy_and_motion": "As 67%, In 33%; stretches In–As"}, {"frequency_cm-1": 215, "symmetry": "E", "allowed_in": "Raman", "gruneisen_parameter": 1.46, "slope_cm-1_per_GPa": 5.1, "kinetic_energy_and_motion": "As 64%, In 36%; stretches In–As"}, {"frequency_cm-1": 216, "symmetry": "T2", "allowed_in": "Raman and infrared", "gruneisen_parameter": 1.38, "slope_cm-1_per_GPa": 4.8, "kinetic_energy_and_motion": "As 64%, In 36%; stretches In–As"}, {"frequency_cm-1": 217, "symmetry": "T2", "allowed_in": "Raman and infrared", "gruneisen_parameter": 1.54, "slope_cm-1_per_GPa": 5.4, "kinetic_energy_and_motion": "As 67%, In 33%; stretches In–As"}, {"frequency_cm-1": 219, "symmetry": "T1", "allowed_in": "neither Raman nor infrared", "gruneisen_parameter": 1.55, "slope_cm-1_per_GPa": 5.5, "kinetic_energy_and_motion": "As 68%, In 32%; stretches In–As"}, {"frequency_cm-1": 299, "symmetry": "T2", "allowed_in": "Raman and infrared", "gruneisen_parameter": 1.46, "slope_cm-1_per_GPa": 7.1, "kinetic_energy_and_motion": "P 89%; stretches In–P"}], "bulk_modulus_GPa": 61}, "structure": {"cell": {"a": 12.114}, "sites": [["In", "16e", 0.1251, 0.1251, 0.1251], ["In", "16e", 0.6228, 0.6228, 0.6228], ["As", "4a", 0, 0, 0], ["As", "24g", 0.5004, 0.25, 0.25], ["P", "4b", 0.5, 0.5, 0.5]], "relaxed_in": "r²SCAN+rVV10", "starting_structure": "an ordered model of a disordered alloy, made by putting other elements into a structure from the Materials Project or the Crystallography Open Database and relaxing it with the learned potential PET-OMat"}, "ground_state": {"method": "r²SCAN+rVV10", "program": "dft", "energy_above_hull_meV_per_atom": 2, "magnetic_order": "none"}, "notes_on_the_results": {"notes": ["A separate calculation of its harmonic spectrum, by frozen waves, found no imaginary mode at its own wavevectors.", "The remaining notes are on the crystal's structure and ground state.", "In r²SCAN+rVV10, a gap as narrow as this crystal's is often half the real one, or less."]}, "run_times": {"this_property": ["r²SCAN+rVV10 relaxation in a fixed cell, 3 runs (16 atoms, 5×5×5 k-mesh, 3 steps): 16 to 17 s each on 16 vCPUs (AMD EPYC), summing to 49 s.", "r²SCAN+rVV10 finite-difference Γ-point phonons with their ground state, 4 runs (16 atoms): from 3.3 min (5×5×5 k-mesh) to 6.8 min (7×7×7 k-mesh) on 16 vCPUs (AMD EPYC), summing to 24 min.", "Together these used 6.5 vCPU-hours."]}}